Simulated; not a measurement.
{"step": "AlFI* → AlI* + F*", "face": "Ni₂Al₃(10-11)", "about": "Part of a network of reactions for the thermal atomic layer deposition of Ni2Al3 on itself. The slab was cut from the crystal at rev-vdW-DF2's lattice (a = 4.023, c = 4.895 Å), and is 8.5 Å thick, with its lowest 56% of atoms held and Al outermost. In rev-vdW-DF2 it had the lowest surface energy of 27 endings of 9 low-index faces that aren't polar, each in its smallest cell, at chemical potentials midway between those of the film's equilibria with its two neighbouring solids. In rev-vdW-DF2's tests of this slab with Cl, CO and an adatom, a finer k-mesh than the energies' moved an energy of adsorption by up to 0.01 eV (0.9%), a wider cell (where the site was the same) by 0.01 eV (0.9%), and more held layers by 0.04 eV (2.9%), where the percentages are of those energies' mean size.", "method": "Plane-wave PAW DFT in our DFT code. rev-vdW-DF2 made the structures and vibrations, from starts that learned potentials proposed, and r²SCAN+rVV10, optB88-vdW and RPBE are single points on those structures. optB88-vdW is close kin to rev-vdW-DF2, so their agreement shows little, and RPBE has no dispersion, so it binds large fragments too weakly. A star marks what is adsorbed. Each fragment is alone in its cell on a clean face, where a film that grows is crowded and rough. Energies are electronic, with no zero-point energy unless they say so. The slab is Al60Ni30, with its lowest 50 atoms held, in a cell of 1.21 nm² by 25 Å, with a dipole correction. Its k-mesh is 2×2 shifted for structures and 3×3 for energies, which are extrapolated from a Gaussian smearing of 0.2 eV. Each energy had a search for lower electronic states. rev-vdW-DF2's also tested for a magnet, and the other methods have spin only where it found one. Wavenumbers are with the slab held still, so by the reduced mass the stretch of a bond to one of its atoms is too low, by up to about half where that atom is much the lighter. Reactants and products are each at their lowest found, and apart, from runs that aren't among those timed here. Atoms count as bonded within 1.22 times the sum of their covalent radii plus 0.1 Å, and hollows of different stacking aren't told apart.", "search": "The learned potential PET-MAD began 18 scans and 40 guesses with the bonds half made, and refined the lowest, which it also tried at 24 other places. Another learned potential climbed from 32 copies of the lowest tops. DFT tried 3 of the lowest paths, and a lower one may exist. Moves between sites and conformers are taken to be faster than the step. One calculator jumped between all these structures, which is the likely cause of any warning on its trajectory's energy.", "known_errors": ["Against 15 barriers of small molecules on Ru, Rh, Ir and NiAl, derived from measurements (three are those of functionals that match molecular beams, one of them RPBE), the mean absolute error was 0.41 eV (46% of the mean size) in rev-vdW-DF2, 0.50 (55%) in r²SCAN+rVV10, 0.35 (39%) in optB88-vdW and 0.16 (18%) in RPBE. On average rev-vdW-DF2 put the 7 from the gas 0.56 eV (77%) too low, the 5 splittings on the surface 0.29 eV (31%) too low and the 3 recombinations 0.28 eV (22%) too high. In rev-vdW-DF2, 29 differences between them of over 0.2 eV (0.87 on average) were 58% off, and 86% had the right sign. So rev-vdW-DF2 missed our pass mark (0.2 eV and 25%, with differences under 50% off and 85% right in sign). RPBE met it. Trends between faces are barely tested. No measured case had a halogen, a precursor or a large ligand, or was on Mo or a silicide.", "In all 26 whole reactions that were checked against tabulated enthalpies (of metal halides, carbonyls and RuO₄), all four methods put the way from the gaseous precursor to the film too far uphill, by a mean 1.6 to 1.9 eV a molecule (47% to 57% of the mean size). Their spread doesn't show this error, and how it's shared among the steps is unknown.", "A random 162 steps were searched again on PET-MAD alone, about three times as hard and from another seed. In rev-vdW-DF2 its top was over 0.1 eV lower (about 14% of a typical barrier) in 24, and that much higher in 11. Only 10 of the lower ones were converged saddles that lead to the products, and those were at most 0.5 eV lower.", "As a test of the program alone, VASP made r²SCAN+rVV10 single points on the same structures for 1099 steps of smaller fragments without spin. Its barriers differed from our DFT code's by a mean 0.004 eV (0.6% of their mean size), and by at most 0.03."], "outcome": "The top is a saddle that was converged on DFT's forces, with a negative curvature along its mode. DFT relaxations from its two sides gave the structures before and after it. Those could stop at 0.05 eV/Å, so either may be a shelf and no true minimum.", "top_above_the_reactants_eV": {"rev-vdW-DF2": 0.37, "r²SCAN+rVV10": 0.24, "optB88-vdW": 0.37, "RPBE": 0.29, "range": "0.13 eV, 41% of their mean size (0.13 eV without RPBE)"}, "reaction_energy_eV": {"rev-vdW-DF2": -0.28, "r²SCAN+rVV10": -0.42, "optB88-vdW": -0.27, "RPBE": -0.47, "range": "0.20 eV, 56% of their mean size (0.15 eV without RPBE)", "signs": "agree"}, "rates": {"about": "By transition-state theory, at kT/h over the highest in free energy of the top and the two sides, with no tunnelling, diffusion or count of equivalent paths. Where two fragments meet, a constant is per site, and is to be multiplied by both coverages. The adsorbate's atoms vibrate harmonically on a rigid slab, with imaginary modes and those under 50 cm⁻¹ raised to that, which understates the entropy of what is loosely bound.", "°C": [200, 300, 400], "forward": {"rev-vdW-DF2_zero_point_change_to_the_top_eV": -0.01, "rev-vdW-DF2_prefactor_over_the_top_at_300_°C_per_s": "1.4e+12", "log10_rate_constant_per_s": {"rev-vdW-DF2": [8.3, 9.0, 9.4], "r²SCAN+rVV10": [9.7, 10.1, 10.4], "optB88-vdW": [8.3, 9.0, 9.5], "RPBE": [9.1, 9.6, 10.0], "range": [1.4, 1.1, 1.0], "range_without_RPBE": [1.4, 1.1, 1.0]}}, "backward": {"rev-vdW-DF2_zero_point_change_to_the_top_eV": -0.01, "rev-vdW-DF2_prefactor_over_the_top_at_300_°C_per_s": "5.7e+12", "log10_rate_constant_per_s": {"rev-vdW-DF2": [5.8, 7.1, 7.9], "r²SCAN+rVV10": [5.7, 7.0, 7.8], "optB88-vdW": [6.0, 7.2, 8.1], "RPBE": [4.6, 6.1, 7.1], "range": [1.4, 1.1, 1.0], "range_without_RPBE": [0.3, 0.2, 0.3]}}}, "in_rev-vdW-DF2": {"apart": {"AlFI*": "Al to 2 Al; I to 1 Al", "AlI*": "Al to 4 Al", "F*": "F to 2 Al"}, "along_the_path": {"before": {"eV_against_the_top_on_the_structures_mesh": -0.22, "parting_Al1–F2_Å": 1.88, "bonded": "Al to 4 Al; F to 1 Al"}, "top": {"eV_against_the_top_on_the_structures_mesh": 0.0, "parting_Al1–F2_Å": 2.67, "bonded": "Al to 4 Al; F to 1 Al"}, "after": {"eV_against_the_top_on_the_structures_mesh": -0.02, "parting_Al1–F2_Å": 3.08, "bonded": "Al to 4 Al; F to 1 Al"}}, "at_the_top": {"bonds_to_the_slab_Å": {"Al1–Al(s)": [2.54, 2.67, 2.67, 2.8], "F2–Al(s)": [1.73]}, "own_bonds_Å": {"Al1–I3": 2.5}, "bader_charge_e": "not given, as its basins were doubtful", "work_function_eV": {"clean": 3.87, "with_it": 4.78}, "largest_move_of_a_slab_atom_Å": 0.39, "wavenumbers_cm-1": "61i 15 35 89 103 151 176 403 516", "structure_Å": "Al1 0.00 0.00 1.91; F2 1.40 2.28 1.89; I3 0.04 0.07 4.41; Al(s) -1.53 1.14 0.05; Al(s) 1.73 -0.80 0.05; Al(s) 1.15 1.91 0.22; Al(s) -0.96 -1.61 0.19"}}, "run_times": ["a search for a fragment's poses with the learned potential PET-MAD (93 atoms): 512 s on 16 vCPUs (Intel Xeon).", "a search for a step's saddles with the learned potential PET-MAD (93 atoms): 1,247 s on 16 vCPUs (AMD EPYC).", "rev-vdW-DF2 search for a saddle and its ends in our DFT code, with the learned potential PET-MAD choosing the steps, 2 runs (93 atoms): 352 to 1,327 s each on 16 vCPUs (AMD EPYC, Intel Xeon).", "rev-vdW-DF2 relaxation of a slab in our DFT code (90 atoms): 31 s on 16 vCPUs (AMD EPYC).", "rev-vdW-DF2 single point on a slab in our DFT code, with a search for lower electronic states, 3 runs (90 to 93 atoms): 43 to 650 s each on 16 vCPUs (AMD EPYC, Intel Xeon).", "r²SCAN+rVV10 single point on a slab in our DFT code, with a search for lower electronic states, 2 runs (90 to 93 atoms): 135 to 482 s each on 16 vCPUs (AMD EPYC, Intel Xeon).", "optB88-vdW single point on a slab in our DFT code, with a search for lower electronic states, 2 runs (90 to 93 atoms): 32 to 46 s each on 16 vCPUs (AMD EPYC).", "RPBE single point on a slab in our DFT code, with a search for lower electronic states, 2 runs (90 to 93 atoms): 42 to 73 s each on 16 vCPUs (AMD EPYC, Intel Xeon).", "searches for saddles and their ends with a learned potential, and not DFT (93 atoms): 21 s on one shared H100.", "rev-vdW-DF2 force constants of an adsorbate by finite differences in our DFT code (93 atoms): 250 s on 16 vCPUs (AMD EPYC)."]}